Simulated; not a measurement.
{"formula": "Y5Sn", "space_group": "Cmmm", "property": "Bader charges", "method": {"name": "r²SCAN, with Bader's analysis of the density", "program": "our DFT code", "known_error": "In our tests on over 100 crystals, our DFT code's and VASP's mean charges of an element differed by 0.01 e in the median, and by about 0.3 e at most, in perchlorates, where our DFT code's match a calculation with all the electrons."}, "notes": ["Sites are numbered by element in the order of the structure's list, and are given only where an element's atoms differ by 0.05 e or more.", "A Bader charge is not an oxidation state: in a salt it's usually smaller, and in an alloy it also counts how the atoms share the space.", "Our own script averages the atoms' charges, and gives any maximum of the density on a bond between two like atoms of a non-metal or metalloid to those atoms.", "Electrons between the atoms, as in an electride, count as an atom's unless the density has a maximum there.", "The values leave out spin–orbit coupling."], "caution": "The crystal's structure or ground state is in some doubt; see the notes after the results.", "values": {"mean_charges_e": {"Y": 0.55, "Sn": -2.28}, "charges_of_unlike_sites_e": {"Y1": 0.36, "Y2": 0.59, "Y3": 0.61}, "mean_basin_volumes_Å3": {"Y": 26.4, "Sn": 45.4}, "electrons_outside_the_atoms_per_formula_unit": 0.47}, "structure": {"cell": {"a": 4.865, "b": 15.28, "c": 4.894}, "sites": [["Y", "2a", 0, 0, 0], ["Y", "4i", 0, 0.335, 0], ["Y", "4j", 0, 0.1578, 0.5], ["Sn", "2c", 0.5, 0, 0.5]], "relaxed_in": "r²SCAN", "starting_structure": "a calculated one from the Alexandria database"}, "ground_state": {"method": "r²SCAN", "program": "our DFT code", "energy_above_hull_meV_per_atom": 114, "magnetic_order": "antiferromagnetic", "kind_of_order_is_decided_in_this_method": false}, "notes_on_the_results": {"notes": ["The density has maxima away from the nuclei, whose 0.47 electrons per formula unit belong to no atom.", "The basins leave out 3% of the cell, where the density is under 0.001 electrons per bohr³ or belongs to no atom.", "The remaining notes are on the crystal's structure and ground state.", "The magnetic order is undecided, since the lowest states are too close to rank with confidence. DFT often gives a metal weak moments that the real one lacks, so this one's may not be real."]}, "run_times": {"this_property": ["Our DFT code, r²SCAN single point with Bader charges (12 atoms, 240 k-points, spin-polarised): 69 s on 16 vCPUs (Intel Xeon)."]}}